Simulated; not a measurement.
{"material": "amorphous SiO₂/largely crystalline HfO₂ with an oxide layer of 50% Ca and 50% Sr", "family": "dipole layers between amorphous silica and largely crystalline hafnia", "design": {"dopant": "Sr", "codopant": "Ca", "share": 50}, "added_cations_1e14_per_cm2": {"Ca": 3.63, "Sr": 3.63}, "method": "Learned potentials made this structure. NEP89 quenched the two films, and PET-MAD relaxed them, and then, with every mass set to 25 u, melted the middle of the stack at 5000 K, held it at 3200 K for 4.5 ps, cooled it to 1400 K in 9 ps and then to 100 K, and relaxed it. r²SCAN at 500 eV (PAW, Γ point, dipole correction) then relaxed it for up to 12 steps, towards 0.12 eV/Å. Atoms tagged 0 stayed where the potentials put them, and those tagged 2 moved as one body. The undoped stacks' and crystalline oxides' values were calculated beforehand in the DFT code, with the same PAW files. A threshold shift is the vacuum step of a blank, which is the same stack with a layer of HfO₂, less this stack's.", "check_against_measurements": "This method missed its check: for six elements, differences between mean shifts were 0.32 V off, where 0.25 was allowed and predicting no change gives 0.44. That supports a large change's direction, and not its size. The other quantities are unchecked. No measured shift was compared for Ca. Measured with Sr alone, in other stacks: the most negative of five caps of unknown dose (Kirsch et al., Applied Physics Letters, 2008), whose shifts were 0.25 to 0.6 V in size (Sivasubramani et al., VLSI Symposium 2007).", "limits": "There is no silicon channel, gate metal or fixed charge, and the layer was put at the interface by hand. The potentials have no explicit long-range electrostatics. PET-MAD's energies favour large dipoles more than r²SCAN's do, so it probably exaggerates differences between layers. The slab's free faces can set its gap. The melt's height is fixed by an assumed volume for each oxide, which the added thickness mostly repeats.", "note": "This is one small glass. Its step scatters from glass to glass by 0.6 to 1.2 V, depending on the layer, so only the mean of many is a prediction. A state's shares are as the DFT code divides it among the atoms, and another division would give other shares.", "zero_of_the_shifts": "The blank only adds HfO₂ to HfO₂, which should shift nothing, yet its vacuum step lies 0.26 ± 0.05 V from that of the stack with no layer, for an unknown cause. So the zero of these shifts is unsure by about that much, and those from the blank were mostly more negative than the measured ones.", "threshold_shift_of_all_cells_V": {"mean": -1.178, "standard_error": 0.075, "cells": 127, "mean_from_the_stack_with_no_layer": -0.917}, "r2SCAN": {"vacuum_step_hafnia_less_silica_eV": 1.308, "slab_gap_eV": 2.753, "highest_filled_state_shares": {"O": 0.94, "Si": 0.0, "Hf": 0.05, "Ca": 0.01, "Sr": 0.0}, "lowest_empty_state_shares": {"O": 0.72, "Si": 0.21, "Hf": 0.0, "Ca": 0.03, "Sr": 0.03}, "threshold_shift_V": -2.259, "largest_force_left_eV_per_angstrom": 0.119, "dopants": {"Ca": {"effective_coordination_number": 4.6, "oxygen_bond_angstrom": 2.311, "share_of_its_oxygens_on_Si": 0.42, "share_of_its_oxygens_on_Hf": 0.63}, "Sr": {"effective_coordination_number": 5.56, "oxygen_bond_angstrom": 2.551, "share_of_its_oxygens_on_Si": 0.57, "share_of_its_oxygens_on_Hf": 0.57}}, "Si_O_Si_bridges": 42, "oxygens_on_one_Si": 12, "O_O_bonds": 0}, "structure_from_the_learned_potentials": {"cell_angstrom": [10.5, 10.5, 29.0], "elements": "O O O O Si O O Si O O O Si O O Si O O Si O O O O O O O O O O Si O Si O Si O O Si O Si O O O O Si O Si O O Si O O Si Si Si O O Si O O O O O Si Si O Si Si O Si Si Si O O O O O O O O O O Hf Hf Hf Hf Hf O Hf O O Hf Hf O O O O O O O O Hf O O O Hf Hf O Hf O O Hf Hf O Hf O O Hf O O O O O O Hf O O Hf Hf Hf O O Hf Hf Hf O Hf O O O O O O O O O Ca O O Sr Sr Sr O O O Ca O Ca Ca O Sr O", "tags": "0100001010110000100011001011011001110111011010101010100011111110001101102121212122212111221212222211221212211112222121111221121121112222111112211111111111111111", "positions_angstrom": [[1.927, 1.31, 7.765], [7.639, 6.928, 9.68], [3.949, 4.829, 5.994], [0.362, 1.265, 5.644], [1.901, 1.433, 6.132], [4.692, 8.739, 5.51], [8.29, 3.433, 18.953], [2.369, 4.428, 6.124], [1.366, 1.396, 12.392], [0.579, 6.617, 7.567], [3.627, 6.26, 11.545], [5.929, 3.196, 17.556], [9.398, 4.539, 7.345], [5.057, 4.369, 8.194], [8.849, 8.543, 6.189], [2.846, 0.21, 5.617], [3.447, 8.928, 11.759], [0.757, 1.27, 8.881], [10.086, 7.746, 5.468], [2.122, 8.178, 5.988], [0.623, 9.293, 12.472], [8.535, 5.552, 11.823], [7.41, 8.107, 5.556], [7.438, 3.297, 8.57], [5.247, 2.585, 10.117], [5.612, 6.641, 6.803], [4.724, 7.972, 9.698], [2.125, 7.487, 9.881], [5.364, 5.053, 6.763], [2.312, 4.155, 12.563], [5.537, 1.094, 10.715], [6.166, 9.104, 7.628], [8.04, 3.655, 7.093], [3.279, 10.393, 14.098], [0.283, 5.341, 9.692], [8.68, 8.112, 9.346], [9.86, 1.13, 8.077], [0.587, 0.146, 11.645], [7.01, 0.956, 11.322], [0.826, 2.607, 9.791], [2.357, 2.89, 5.57], [9.5, 0.695, 11.595], [7.262, 6.087, 11.039], [6.804, 4.389, 6.282], [4.09, 9.98, 12.814], [1.598, 4.3, 7.579], [6.368, 7.13, 11.954], [5.981, 8.136, 6.32], [7.918, 9.197, 12.487], [1.528, 5.65, 5.369], [2.492, 5.754, 12.666], [9.491, 1.085, 6.489], [6.068, 3.797, 9.33], [8.904, 10.156, 6.038], [3.611, 9.394, 7.816], [0.962, 7.053, 6.05], [4.305, 2.856, 17.582], [8.17, 9.548, 9.913], [10.03, 7.794, 10.216], [1.016, 0.08, 10.029], [6.341, 4.854, 10.499], [8.177, 10.323, 11.33], [6.716, 8.221, 13.107], [8.875, 8.168, 7.763], [4.966, 9.235, 8.706], [0.256, 5.11, 8.083], [6.772, 2.379, 16.457], [0.767, 6.77, 10.381], [3.306, 9.262, 6.216], [3.512, 7.657, 10.736], [5.249, 0.065, 9.546], [8.444, 2.309, 6.269], [2.48, 6.574, 23.569], [2.529, 10.496, 19.96], [2.476, 1.325, 23.572], [4.329, 10.442, 17.901], [5.978, 9.015, 23.628], [10.166, 3.095, 14.2], [4.225, 1.365, 21.618], [0.341, 0.408, 15.336], [9.479, 5.203, 22.098], [4.228, 2.618, 23.202], [0.729, 7.867, 23.199], [1.178, 1.983, 14.505], [7.727, 7.868, 23.199], [9.544, 8.501, 17.657], [0.419, 6.917, 17.132], [2.328, 8.079, 16.553], [7.727, 1.367, 21.617], [0.728, 2.617, 23.2], [0.767, 1.095, 19.411], [2.479, 9.015, 23.631], [1.265, 7.658, 18.898], [0.73, 4.089, 21.811], [0.724, 1.366, 21.616], [2.478, 3.766, 23.629], [9.477, 6.572, 23.57], [7.725, 6.617, 21.615], [7.294, 7.572, 18.683], [9.615, 10.388, 16.92], [5.976, 6.574, 23.569], [9.478, 3.763, 23.623], [0.8, 4.987, 17.25], [2.48, 10.453, 22.103], [2.567, 9.014, 18.331], [5.978, 1.325, 23.572], [5.978, 5.204, 22.099], [10.332, 7.514, 15.329], [9.414, 5.69, 19.983], [7.764, 5.432, 18.974], [4.203, 1.395, 19.288], [7.728, 9.34, 21.812], [5.978, 10.454, 22.102], [9.479, 9.012, 23.623], [5.979, 3.765, 23.626], [7.906, 1.519, 19.375], [4.226, 6.615, 21.613], [3.675, 5.558, 17.519], [5.958, 5.3, 20.0], [1.033, 10.299, 17.907], [2.746, 6.534, 14.028], [4.228, 4.088, 21.812], [4.228, 7.866, 23.2], [5.891, 0.07, 20.025], [9.76, 1.637, 18.006], [7.728, 2.618, 23.2], [6.026, 9.11, 18.598], [7.922, 7.821, 16.427], [4.228, 9.338, 21.813], [2.658, 5.008, 19.895], [2.452, 3.946, 17.68], [4.209, 6.048, 19.435], [9.48, 10.453, 22.1], [0.732, 9.34, 21.813], [2.478, 5.203, 22.099], [7.728, 4.09, 21.811], [4.284, 8.025, 19.016], [7.538, 0.026, 17.988], [6.025, 2.39, 19.071], [2.273, 2.399, 19.053], [5.938, 8.427, 16.612], [9.478, 1.321, 23.572], [0.727, 6.614, 21.615], [8.265, 9.664, 15.621], [2.742, 2.64, 11.036], [9.496, 0.142, 20.037], [5.5, 9.285, 13.366], [9.144, 3.66, 16.483], [9.624, 7.382, 13.14], [10.062, 3.583, 11.789], [7.287, 7.432, 14.379], [4.447, 0.864, 11.907], [2.041, 2.914, 15.983], [9.795, 7.894, 20.024], [1.016, 6.313, 11.942], [1.54, 8.952, 14.598], [4.147, 6.891, 15.847], [6.365, 4.738, 17.47], [5.96, 0.27, 15.741], [8.795, 6.047, 17.111]]}, "structure_after_r2SCAN": {"cell_angstrom": [10.5, 10.5, 29.0], "elements": "O O O O Si O O Si O O O Si O O Si O O Si O O O O O O O O O O Si O Si O Si O O Si O Si O O O O Si O Si O O Si O O Si Si Si O O Si O O O O O Si Si O Si Si O Si Si Si O O O O O O O O O O Hf Hf Hf Hf Hf O Hf O O Hf Hf O O O O O O O O Hf O O O Hf Hf O Hf O O Hf Hf O Hf O O Hf O O O O O O Hf O O Hf Hf Hf O O Hf Hf Hf O Hf O O O O O O O O O Ca O O Sr Sr Sr O O O Ca O Ca Ca O Sr O", "tags": "0100001010110000100011001011011001110111011010101010100011111110001101102121212122212111221212222211221212211112222121111221121121112222111112211111111111111111", "positions_angstrom": [[1.927, 1.31, 7.765], [7.567, 7.017, 9.643], [3.949, 4.829, 5.994], [0.362, 1.265, 5.644], [1.901, 1.433, 6.132], [4.692, 8.739, 5.51], [8.1, 4.042, 18.768], [2.369, 4.428, 6.124], [1.268, 1.537, 12.361], [0.579, 6.617, 7.567], [3.578, 6.19, 11.47], [5.724, 3.783, 17.237], [9.398, 4.539, 7.345], [5.057, 4.369, 8.194], [8.849, 8.543, 6.189], [2.846, 0.21, 5.617], [3.4, 8.899, 11.697], [0.757, 1.27, 8.881], [10.086, 7.746, 5.468], [2.122, 8.178, 5.988], [0.552, 9.41, 12.435], [8.502, 5.667, 11.753], [7.41, 8.107, 5.556], [7.438, 3.297, 8.57], [5.249, 2.606, 10.09], [5.612, 6.641, 6.803], [4.704, 7.955, 9.666], [2.103, 7.466, 9.822], [5.364, 5.053, 6.763], [2.247, 4.134, 12.648], [5.491, 1.109, 10.681], [6.166, 9.104, 7.628], [8.04, 3.655, 7.093], [3.346, 10.425, 14.03], [0.242, 5.355, 9.678], [8.658, 8.16, 9.342], [9.86, 1.13, 8.077], [0.534, 0.266, 11.632], [6.95, 0.962, 11.318], [0.791, 2.647, 9.724], [2.357, 2.89, 5.57], [9.449, 0.809, 11.486], [7.21, 6.171, 11.005], [6.804, 4.389, 6.282], [4.051, 9.986, 12.708], [1.598, 4.3, 7.579], [6.295, 7.174, 11.92], [5.981, 8.136, 6.32], [7.972, 9.18, 12.339], [1.528, 5.65, 5.369], [2.465, 5.75, 12.66], [9.491, 1.085, 6.489], [6.066, 3.814, 9.332], [8.904, 10.156, 6.038], [3.611, 9.394, 7.816], [0.962, 7.053, 6.05], [4.095, 3.498, 17.305], [8.178, 9.637, 9.816], [10.005, 7.813, 10.192], [1.031, 0.128, 10.034], [6.34, 4.889, 10.473], [8.165, 10.373, 11.258], [6.719, 8.316, 13.004], [8.875, 8.168, 7.763], [4.966, 9.235, 8.706], [0.256, 5.11, 8.083], [6.532, 2.94, 16.124], [0.741, 6.789, 10.367], [3.306, 9.262, 6.216], [3.483, 7.617, 10.699], [5.265, 0.079, 9.499], [8.444, 2.309, 6.269], [2.247, 7.229, 23.289], [2.304, 11.141, 19.674], [2.243, 1.98, 23.292], [4.122, 11.081, 17.616], [5.745, 9.669, 23.348], [10.002, 3.8, 13.92], [3.992, 2.019, 21.338], [0.068, 1.159, 15.104], [9.245, 5.858, 21.818], [3.995, 3.272, 22.922], [0.496, 8.521, 22.92], [1.022, 2.719, 14.297], [7.494, 8.522, 22.919], [9.31, 9.111, 17.469], [0.18, 7.472, 17.022], [2.205, 8.689, 16.346], [7.494, 2.022, 21.337], [0.495, 3.271, 22.92], [0.552, 1.728, 19.124], [2.246, 9.669, 23.351], [1.079, 8.296, 18.691], [0.496, 4.743, 21.532], [0.491, 2.02, 21.336], [2.245, 4.42, 23.349], [9.244, 7.226, 23.29], [7.492, 7.271, 21.335], [7.012, 8.169, 18.401], [9.352, 10.989, 16.695], [5.743, 7.228, 23.29], [9.245, 4.417, 23.343], [0.603, 5.556, 17.011], [2.247, 11.108, 21.823], [2.359, 9.652, 18.075], [5.745, 1.979, 23.292], [5.745, 5.858, 21.819], [10.268, 8.123, 15.221], [9.22, 6.364, 19.676], [7.536, 6.029, 18.752], [3.99, 2.028, 19.009], [7.494, 9.994, 21.532], [5.745, 11.108, 21.822], [9.246, 9.666, 23.343], [5.746, 4.42, 23.346], [7.692, 2.129, 19.127], [3.993, 7.269, 21.333], [3.545, 6.182, 17.301], [5.703, 5.915, 19.708], [0.799, 10.911, 17.609], [2.757, 6.547, 13.974], [3.995, 4.742, 21.532], [3.994, 8.52, 22.92], [5.675, 0.714, 19.74], [9.519, 2.259, 17.747], [7.495, 3.272, 22.92], [5.778, 9.75, 18.325], [7.702, 8.389, 16.286], [3.995, 9.992, 21.533], [2.423, 5.638, 19.591], [2.28, 4.617, 17.512], [3.973, 6.727, 19.205], [9.246, 11.107, 21.82], [0.499, 9.994, 21.533], [2.245, 5.857, 21.819], [7.494, 4.744, 21.531], [4.068, 8.696, 18.794], [7.335, 0.625, 17.702], [5.834, 2.984, 18.738], [2.068, 3.026, 18.809], [5.724, 9.039, 16.343], [9.245, 1.975, 23.292], [0.494, 7.268, 21.335], [8.067, 10.173, 15.352], [2.672, 2.686, 11.039], [9.283, 0.758, 19.752], [5.533, 9.414, 13.128], [8.907, 4.247, 16.285], [9.691, 7.371, 13.19], [9.768, 3.628, 11.55], [7.25, 7.625, 14.327], [4.325, 0.89, 11.786], [1.829, 3.507, 15.824], [9.596, 8.562, 19.813], [1.015, 6.314, 11.9], [1.255, 9.728, 14.609], [3.977, 7.514, 15.628], [6.278, 5.291, 17.156], [5.748, 0.81, 15.441], [8.633, 6.637, 16.924]]}, "run_times": ["melt and quench of 2 cells with the learned potential PET-MAD, 64 runs (160 atoms): 1,929 to 5,325 s each on 4 vCPUs (AMD EPYC, Intel Xeon).", "r²SCAN relaxation, 127 runs (160 atoms): 106 to 887 s each on 16 vCPUs (AMD EPYC, Intel Xeon).", "HSE06 single point, 4 runs (160 atoms): 398 to 723 s each on 16 vCPUs (AMD EPYC, Intel Xeon)."]}